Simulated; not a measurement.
{"formula": "Ca3PdPt", "space_group": "P2_1/c", "property": "relaxed structure and formation energy", "method": {"name": "r²SCAN", "program": "our DFT code", "known_error": "On alloys and other crystals with few anions or none in our tests, it missed measured formation enthalpies by 0.05 eV per atom and volumes by 1.5% on average. Its competing phases and elements may have used any of our builds. Put on one zero, their energies agreed within 0.13 meV per atom in nine of ten, but about one magnetic run in fifty ended in another state."}, "notes": ["A learned potential took the relaxation's first steps, and DFT finished it. No distortion of lower symmetry was looked for, except any that an order of spins or orbitals brings, so the crystal may be unstable against one.", "The values with spin–orbit coupling rest on a further run, with no atom moved. All the others leave it out. In our tests on six compounds, our DFT code and VASP differed by 0.01 eV per atom on average in the coupling's effect on the formation energy.", "The hull is built from a list of measured and predicted phases of these elements, in the same method. Most of those were relaxed by a learned potential and then loosely by DFT, which in a few left the potential's cell as it was.", "In our tests the cohesive energies of 22 transition metals missed by 0.4 eV per atom on average, and a compound carries its elements' errors in proportion.", "The states at the Fermi level are averaged over about 0.1 eV.", "A label such as Ca1 counts that element's sites, in the structure's order.", "The formation energy is relative to fcc Ca, fcc Pd (ferromagnetic in r²SCAN, unlike the real metal; the moments lower that metal by about 10 meV per Pd atom) and fcc Pt.", "Our list of phases has no other structure of this formula, so none was compared."], "structure": {"cell": {"a": 8.938, "b": 7.473, "c": 8.222, "beta": 107.02}, "sites": [["Ca", "4e", 0.0548, -0.0004, 0.2126], ["Ca", "4e", 0.2864, 0.155, 0.6093], ["Ca", "4e", 0.3511, 0.6914, 0.4899], ["Pd", "4e", 0.4152, 0.0353, 0.3246], ["Pt", "4e", 0.0602, 0.6736, 0.0265]], "relaxed_in": "r²SCAN", "before_relaxation": {"source": "a calculated one from the Alexandria database", "space_group": "P2_1/c", "cell": {"a": 8.936, "b": 7.541, "c": 8.191, "beta": 106.53}, "sites": [["Ca", "4e", 0.0552, 0.0008, 0.2119], ["Ca", "4e", 0.2843, 0.1532, 0.607], ["Ca", "4e", 0.3531, 0.6904, 0.4803], ["Pd", "4e", 0.417, 0.0375, 0.3183], ["Pt", "4e", 0.0633, 0.6749, 0.0283]]}}, "values": {"formation_energy_eV_per_atom": -0.731, "energy_above_hull_meV_per_atom": 35, "cohesive_energy_eV_per_atom": 3.94, "band_gap_eV": 0.0, "states_at_fermi_level_per_eV_per_atom": 0.37, "unenhanced_sommerfeld_coefficient_mJ_per_K2_per_mol_of_atoms": 0.86, "density_g_per_cm3": 5.33, "volume_Å3_per_atom": 26.25, "magnetic_order": "none", "formation_energy_with_spin_orbit_eV_per_atom": -0.704, "band_gap_with_spin_orbit_eV": 0.0, "states_at_fermi_level_with_spin_orbit_per_eV_per_atom": 0.37, "dimensions_of_bonding": 3, "is_polar": false, "nearest_neighbours_Å": {"Pt–Pt": 2.79, "Ca–Pt": 2.88, "Pd–Pd": 2.89, "Ca–Pd": 2.93}, "neighbours": {"Ca1": "4 Pt (2 at 2.88, 1 at 2.94 and 1 at 3.12 Å), 1 Pd at 3.09 Å and 3 Ca (1 at 3.34, 1 at 3.51 and 1 at 3.56 Å)", "Ca2": "3 Pd (1 at 2.93, 1 at 2.94 and 1 at 3.03 Å), 2 Pt at 2.97 and 3.13 Å and 4 Ca at 3.51 to 3.75 Å", "Ca3": "1 Pt at 2.89 Å, 3 Pd (1 at 3.00, 1 at 3.04 and 1 at 3.14 Å) and 8 Ca at 3.69 to 3.97 Å [1 more Pt at 3.94 Å]", "Pd": "1 Pd at 2.89 Å and 7 Ca at 2.93 to 3.14 Å", "Pt": "1 Pt at 2.79 Å and 7 Ca at 2.88 to 3.13 Å"}, "lowest_mixture_of_other_formulas": [{"formula": "Ca3Pd2", "space_group": "R-3", "share_of_atoms": 0.5, "formation_energy_eV_per_atom": -0.621, "structure_is_from": "the Materials Project"}, {"formula": "Ca3Pt2", "space_group": "R-3", "share_of_atoms": 0.5, "formation_energy_eV_per_atom": -0.911, "structure_is_from": "the Materials Project"}], "energy_above_that_mixture_meV_per_atom": 35}, "notes_on_the_results": {"notes": ["The relaxed crystal is itself among the listed phases, one from Alexandria.", "No lower state came from starting with parallel spins."]}, "run_times": {"relaxation_and_ground_state": ["The learned potential PET-MAD, first guess at the structure, which DFT may not use (20 atoms): 10 s on 4 vCPUs (AMD EPYC).", "Our DFT code, r²SCAN single point, 5 runs (20 atoms): from 28 s (60 k-points, light settings) to 95 s (180 k-points) on 4 vCPUs, summing to 4.8 min.", "Our DFT code, r²SCAN relaxation (20 atoms, 80 k-points, 5 steps): 72 s on 4 vCPUs (Intel Xeon 6975P-C).", "Our DFT code, r²SCAN single point with band energies (20 atoms, 90 k-points, bands at 160 k-points): 55 s on 16 vCPUs (Intel Xeon).", "Our DFT code, r²SCAN single point with density of states (20 atoms, 36 k-points, 288-point k-mesh for the density of states): 62 s on 16 vCPUs (AMD EPYC).", "Our DFT code, r²SCAN+SOC single point with density of states (20 atoms, 36 k-points, 288-point k-mesh for the density of states): 83 s on 16 vCPUs (AMD EPYC).", "Together these used 78 vCPU-minutes."]}}